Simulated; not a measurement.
{"formula": "Ni(BrO4)2·6H2O", "space_group": "P-3", "property": "infrared spectrum", "method": {"name": "r²SCAN+rVV10, from the harmonic vibrations at Γ and the Born charges, with those charges from Berry phases, and with the electronic permittivity in HSE06", "program": "dft", "known_error": "In our tests of r²SCAN on 200 measured infrared and Raman lines of 41 crystals, half of the frequencies were within 1.6% and nine in ten within 7%, soft ones worst, but no intensity was compared with a measurement; none of those tests was on a magnet."}, "notes": ["In our tests HSE06's electronic permittivity was 5% below the measured one in MnO, and 7 to 25% below PBEsol+U's in four oxides.", "By symmetry, the optical modes are 14Ag + 14Eg, seen in Raman spectra alone; and 14Au + 14Eu, seen in infrared spectra alone.", "Only a few kinds of bond are examined in naming a mode's motion, so it may also stretch others.", "The lines are at their harmonic, transverse frequencies. Stability away from Γ wasn't calculated. Intensities are areas, averaged over directions and for a mole of the formula as it's written. A relative one has the largest as 100, and is null where symmetry forbids the line. Brackets give the direction of the field that is absorbed. Only the main shares of the kinetic energy are given.", "Harmonic stretches of bonds to H lie several per cent above the real ones.", "The remaining notes are on the crystal's structure and ground state.", "Without a U, the gap in r²SCAN+rVV10 of a compound with moments on an open d shell can be several times too narrow.", "r²SCAN+rVV10 can choose the wrong magnetic order, or give one to a crystal that really has none."], "caution": "Some of these results are doubtful; see the notes after them.", "values": {"infrared_active_lines": 28, "strongest_line_cm-1": 3576, "its_intensity_km_per_mol": 2782, "total_intensity_km_per_mol": 16205, "highest_polar_longitudinal_frequency_cm-1": 3675, "lines": [{"frequency_cm-1": 68, "symmetry": "Au (∥ c)", "relative_intensity": 9, "raman_active": false, "kinetic_energy": "O 66%, H 15%"}, {"frequency_cm-1": 70, "symmetry": "Ag", "relative_intensity": null, "raman_active": true, "kinetic_energy": "O 51%, Br 48%", "motion": "shifts BrO₄ groups"}, {"frequency_cm-1": 74, "symmetry": "Eg", "relative_intensity": null, "raman_active": true, "kinetic_energy": "O 61%, Br 28%"}, {"frequency_cm-1": 96, "symmetry": "Eg", "relative_intensity": null, "raman_active": true, "kinetic_energy": "O 59%, Br 25%, H 16%"}, {"frequency_cm-1": 108, "symmetry": "Au (∥ c)", "relative_intensity": 0, "raman_active": false, "kinetic_energy": "O 76%, Ni 16%", "motion": "turns BrO₄ groups"}, {"frequency_cm-1": 110, "symmetry": "Ag", "relative_intensity": null, "raman_active": true, "kinetic_energy": "O 91%", "motion": "turns BrO₄ groups"}, {"frequency_cm-1": 117, "symmetry": "Eu (⊥ c)", "relative_intensity": 5, "raman_active": false, "kinetic_energy": "O 43%, Ni 34%, Br 19%"}, {"frequency_cm-1": 128, "symmetry": "Eu (⊥ c)", "relative_intensity": 0, "raman_active": false, "kinetic_energy": "O 94%", "motion": "turns BrO₄ groups"}, {"frequency_cm-1": 128, "symmetry": "Ag", "relative_intensity": null, "raman_active": true, "kinetic_energy": "O 84%", "motion": "shifts H₂O groups"}, {"frequency_cm-1": 150, "symmetry": "Eg", "relative_intensity": null, "raman_active": true, "kinetic_energy": "O 88%", "motion": "turns BrO₄ groups"}, {"frequency_cm-1": 158, "symmetry": "Au (∥ c)", "relative_intensity": 11, "raman_active": false, "kinetic_energy": "O 42%, H 33%, Ni 25%"}, {"frequency_cm-1": 186, "symmetry": "Eu (⊥ c)", "relative_intensity": 3, "raman_active": false, "kinetic_energy": "O 65%, H 22%", "motion": "shifts H₂O groups"}, {"frequency_cm-1": 222, "symmetry": "Eu (⊥ c)", "relative_intensity": 0, "raman_active": false, "kinetic_energy": "O 76%, H 17%", "motion": "shifts H₂O groups"}, {"frequency_cm-1": 223, "symmetry": "Eg", "relative_intensity": null, "raman_active": true, "kinetic_energy": "O 86%", "motion": "shifts H₂O groups"}, {"frequency_cm-1": 232, "symmetry": "Au (∥ c)", "relative_intensity": 1, "raman_active": false, "kinetic_energy": "O 84%", "motion": "shifts H₂O groups"}, {"frequency_cm-1": 238, "symmetry": "Ag", "relative_intensity": null, "raman_active": true, "kinetic_energy": "O 80%, H 20%", "motion": "shifts H₂O groups"}, {"frequency_cm-1": 271, "symmetry": "Eg", "relative_intensity": null, "raman_active": true, "kinetic_energy": "O 53%, H 47%"}, {"frequency_cm-1": 320, "symmetry": "Eu (⊥ c)", "relative_intensity": 4, "raman_active": false, "kinetic_energy": "O 89%", "motion": "bends BrO₄ groups"}, {"frequency_cm-1": 322, "symmetry": "Eg", "relative_intensity": null, "raman_active": true, "kinetic_energy": "O 83%, H 16%"}, {"frequency_cm-1": 326, "symmetry": "Au (∥ c)", "relative_intensity": 5, "raman_active": false, "kinetic_energy": "O 41%, H 39%, Ni 18%"}, {"frequency_cm-1": 346, "symmetry": "Eg", "relative_intensity": null, "raman_active": true, "kinetic_energy": "O 83%, H 16%", "motion": "bends BrO₄ groups"}, {"frequency_cm-1": 372, "symmetry": "Eu (⊥ c)", "relative_intensity": 1, "raman_active": false, "kinetic_energy": "H 44%, O 44%"}, {"frequency_cm-1": 389, "symmetry": "Eu (⊥ c)", "relative_intensity": 16, "raman_active": false, "kinetic_energy": "O 68%"}, {"frequency_cm-1": 392, "symmetry": "Au (∥ c)", "relative_intensity": 4, "raman_active": false, "kinetic_energy": "O 70%, Ni 18%", "motion": "shifts H₂O groups"}, {"frequency_cm-1": 396, "symmetry": "Ag", "relative_intensity": null, "raman_active": true, "kinetic_energy": "O 89%", "motion": "shifts H₂O groups"}, {"frequency_cm-1": 402, "symmetry": "Ag", "relative_intensity": null, "raman_active": true, "kinetic_energy": "O 78%, Br 16%", "motion": "bends BrO₄ groups"}, {"frequency_cm-1": 411, "symmetry": "Eg", "relative_intensity": null, "raman_active": true, "kinetic_energy": "O 76%, Br 18%", "motion": "bends BrO₄ groups"}, {"frequency_cm-1": 420, "symmetry": "Au (∥ c)", "relative_intensity": 36, "raman_active": false, "kinetic_energy": "O 60%, H 24%, Br 15%", "motion": "bends BrO₄ groups"}, {"frequency_cm-1": 425, "symmetry": "Eu (⊥ c)", "relative_intensity": 6, "raman_active": false, "kinetic_energy": "O 56%, H 27%"}, {"frequency_cm-1": 475, "symmetry": "Ag", "relative_intensity": null, "raman_active": true, "kinetic_energy": "H 92%", "motion": "turns H₂O groups"}, {"frequency_cm-1": 622, "symmetry": "Eg", "relative_intensity": null, "raman_active": true, "kinetic_energy": "H 89%", "motion": "turns H₂O groups"}, {"frequency_cm-1": 627, "symmetry": "Au (∥ c)", "relative_intensity": 66, "raman_active": false, "kinetic_energy": "H 83%, O 17%", "motion": "turns H₂O groups"}, {"frequency_cm-1": 637, "symmetry": "Eu (⊥ c)", "relative_intensity": 29, "raman_active": false, "kinetic_energy": "H 86%", "motion": "turns H₂O groups"}, {"frequency_cm-1": 672, "symmetry": "Ag", "relative_intensity": null, "raman_active": true, "kinetic_energy": "H 90%", "motion": "turns H₂O groups"}, {"frequency_cm-1": 681, "symmetry": "Ag", "relative_intensity": null, "raman_active": true, "kinetic_energy": "H 83%, O 16%", "motion": "turns H₂O groups"}, {"frequency_cm-1": 734, "symmetry": "Eu (⊥ c)", "relative_intensity": 61, "raman_active": false, "kinetic_energy": "H 79%, O 18%", "motion": "turns H₂O groups"}, {"frequency_cm-1": 758, "symmetry": "Eg", "relative_intensity": null, "raman_active": true, "kinetic_energy": "H 87%", "motion": "turns H₂O groups"}, {"frequency_cm-1": 806, "symmetry": "Au (∥ c)", "relative_intensity": 0, "raman_active": false, "kinetic_energy": "H 83%", "motion": "turns H₂O groups"}, {"frequency_cm-1": 820, "symmetry": "Au (∥ c)", "relative_intensity": 0, "raman_active": false, "kinetic_energy": "O 99%", "motion": "stretches Br–O symmetrically"}, {"frequency_cm-1": 822, "symmetry": "Ag", "relative_intensity": null, "raman_active": true, "kinetic_energy": "O 100%", "motion": "stretches Br–O symmetrically"}, {"frequency_cm-1": 887, "symmetry": "Ag", "relative_intensity": null, "raman_active": true, "kinetic_energy": "O 74%, Br 21%", "motion": "stretches Br–O antisymmetrically"}, {"frequency_cm-1": 888, "symmetry": "Eu (⊥ c)", "relative_intensity": 26, "raman_active": false, "kinetic_energy": "O 68%, Br 20%", "motion": "stretches Br–O antisymmetrically"}, {"frequency_cm-1": 898, "symmetry": "Eg", "relative_intensity": null, "raman_active": true, "kinetic_energy": "O 71%, Br 21%", "motion": "stretches Br–O antisymmetrically"}, {"frequency_cm-1": 903, "symmetry": "Au (∥ c)", "relative_intensity": 13, "raman_active": false, "kinetic_energy": "O 65%, Br 19%, H 16%", "motion": "stretches Br–O antisymmetrically"}, {"frequency_cm-1": 1613, "symmetry": "Eu (⊥ c)", "relative_intensity": 39, "raman_active": false, "kinetic_energy": "H 93%", "motion": "bends H₂O groups"}, {"frequency_cm-1": 1615, "symmetry": "Ag", "relative_intensity": null, "raman_active": true, "kinetic_energy": "H 93%", "motion": "bends H₂O groups"}, {"frequency_cm-1": 1620, "symmetry": "Eg", "relative_intensity": null, "raman_active": true, "kinetic_energy": "H 93%", "motion": "bends H₂O groups"}, {"frequency_cm-1": 1624, "symmetry": "Au (∥ c)", "relative_intensity": 2, "raman_active": false, "kinetic_energy": "H 93%", "motion": "bends H₂O groups"}, {"frequency_cm-1": 3576, "symmetry": "Eu (⊥ c)", "relative_intensity": 100, "raman_active": false, "kinetic_energy": "H 96%", "motion": "stretches O–H symmetrically"}, {"frequency_cm-1": 3579, "symmetry": "Eg", "relative_intensity": null, "raman_active": true, "kinetic_energy": "H 96%", "motion": "stretches O–H symmetrically"}, {"frequency_cm-1": 3582, "symmetry": "Au (∥ c)", "relative_intensity": 9, "raman_active": false, "kinetic_energy": "H 96%", "motion": "stretches O–H symmetrically"}, {"frequency_cm-1": 3597, "symmetry": "Ag", "relative_intensity": null, "raman_active": true, "kinetic_energy": "H 96%", "motion": "stretches O–H symmetrically"}, {"frequency_cm-1": 3642, "symmetry": "Ag", "relative_intensity": null, "raman_active": true, "kinetic_energy": "H 93%", "motion": "stretches O–H antisymmetrically"}, {"frequency_cm-1": 3645, "symmetry": "Eu (⊥ c)", "relative_intensity": 90, "raman_active": false, "kinetic_energy": "H 93%", "motion": "stretches O–H antisymmetrically"}, {"frequency_cm-1": 3652, "symmetry": "Eg", "relative_intensity": null, "raman_active": true, "kinetic_energy": "H 93%", "motion": "stretches O–H antisymmetrically"}, {"frequency_cm-1": 3661, "symmetry": "Au (∥ c)", "relative_intensity": 45, "raman_active": false, "kinetic_energy": "H 93%", "motion": "stretches O–H antisymmetrically"}]}, "structure": {"cell": {"a": 7.84, "c": 4.879}, "sites": [["Ni", "1a", 0, 0, 0], ["H", "6g", 0.1074, 0.359, 0.1515], ["H", "6g", 0.0662, 0.7934, 0.3377], ["Br", "2d", "1/3", "2/3", 0.677], ["O", "2d", "1/3", "2/3", 0.345], ["O", "6g", 0.0828, 0.2401, 0.2489], ["O", "6g", 0.1218, 0.4935, 0.789]], "relaxed_in": "r²SCAN+rVV10", "starting_structure": "a measured one from the Crystallography Open Database"}, "ground_state": {"method": "r²SCAN+rVV10", "program": "dft", "energy_above_hull_meV_per_atom": 128, "magnetic_order": "ferromagnetic", "kind_of_order_is_decided_in_this_method": false}, "notes_on_the_results": {"notes": ["The second strongest line, at 3645 cm⁻¹, is 90% as strong as the strongest, so a small error could make them change places.", "The Born charges, as means over directions and each element's atoms, are 1.92 for Ni, 0.56 for H, 3.22 for Br and −1.08 for O. A line's dipole needn't follow from the mean Born charges, since their principal values run from −1.84 to −0.80 for O.", "The polar mode at 68 cm⁻¹ is so soft that a small error in the forces would move it far.", "The remaining notes are on the crystal's structure and ground state.", "Its volume ends 11% smaller and its cell's c ends 10% shorter than in the measured structure from which it began. The calculation leaves out thermal and zero-point expansion.", "The magnetic order is undecided, since the lowest states are too close to rank with confidence."]}, "run_times": {"this_property": ["r²SCAN+rVV10 finite-difference Γ-point phonons with their ground state (29 atoms, 36 k-points, spin-polarised): 3.9 min on 16 vCPUs (Intel Xeon).", "r²SCAN+rVV10 single point with Berry-phase polarisation, 30 runs (29 atoms, 45 k-points, spin-polarised): 5 to 26 s each on 16 vCPUs, summing to 7.5 min.", "HSE06 single point (29 atoms, 9 k-points, spin-polarised): 8 s on 16 vCPUs (AMD EPYC).", "HSE06 DFPT permittivity and Born charges with their ground state (29 atoms, 9 k-points, further k-points of its own for the field's response, spin-polarised): 6.0 min on 16 vCPUs (Intel Xeon).", "Together these used 4.7 vCPU-hours."]}}